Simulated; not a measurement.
{"formula": "C5H6NO3P", "space_group": "Pna2_1", "property": "spin–orbit splittings at the band edges", "method": {"name": "r²SCAN with spin–orbit coupling", "program": "dft", "known_error": "In our tests on 11 semiconductors with no atom heavier than tellurium, r²SCAN's split-off energies were typically 5% under the measured ones (in Carrier and Wei, arXiv:cond-mat/0403409), while its gaps are usually too narrow, and its spin splittings have had only one test against measurement (Sakano et al., arXiv:1205.3005)."}, "notes": ["The bands, and so the gap, were made self-consistent with spin–orbit coupling, with no atom moved.", "Coordinates of k are in the reciprocal axes of the conventional cell.", "The remaining notes are on the crystal's structure and ground state.", "In a crystal of molecules, the gap in r²SCAN+rVV10 was typically 35 to 45% narrower than by G₀W₀ in our tests."], "values": {"r²SCAN_gap_without_the_coupling_eV": 3.54, "r²SCAN_gap_with_the_coupling_eV": 3.54, "valence_top_at": "zone-boundary point k = (0, 0.5, 0)", "conduction_bottom_at": "Γ", "valence_spin_splitting_meV": 0, "conduction_spin_splitting_meV": 0, "conduction_spin_splitting_coefficient_α_eV_Å": "under 0.05"}, "structure": {"cell": {"a": 7.343, "b": 10.804, "c": 7.684}, "sites": [["C", "4a", 0.1101, 0.2547, 0], ["C", "4a", 0.1427, 0.377, 0.0428], ["C", "4a", 0.2015, 0.1904, 0.2783], ["C", "4a", 0.2059, 0.4054, 0.2083], ["C", "4a", 0.2363, 0.311, 0.3294], ["H", "4a", 0.0204, 0.3519, 0.6329], ["H", "4a", 0.0594, 0.2253, 0.8742], ["H", "4a", 0.1058, 0.0709, 0.0851], ["H", "4a", 0.1171, 0.4478, 0.9468], ["H", "4a", 0.2153, 0.1124, 0.3653], ["H", "4a", 0.2328, 0.5013, 0.2418], ["P", "4a", 0.1925, 0.845, 0.0509], ["O", "4a", 0.0466, 0.9427, 0.0435], ["O", "4a", 0.1333, 0.4079, 0.6323], ["O", "4a", 0.149, 0.7242, 0.1387], ["N", "4a", 0.1399, 0.1658, 0.1179]], "relaxed_in": "r²SCAN+rVV10", "starting_structure": "a measured one from the Crystallography Open Database"}, "ground_state": {"method": "r²SCAN+rVV10", "program": "dft", "energy_above_hull_meV_per_atom": 186, "magnetic_order": "none"}, "notes_on_the_results": {"notes": ["Without the coupling, neither edge is a threefold level that lies clear of the other bands, so no split-off energy is given.", "Spins at the valence edge: the band's two branches lie within 1 meV of each other. At the zone-boundary point k = (0, 0.5, 0) the level is fourfold, or nearly, so no one linear coefficient describes it.", "Spins at the conduction edge: the band's two branches lie within 1 meV of each other. Near Γ they have no splitting that is linear in k, or one with a coefficient under 0.05 eV Å.", "The remaining notes are on the crystal's structure and ground state.", "Its volume ends 5% smaller than in the measured structure from which it began. The calculation leaves out thermal and zero-point expansion."]}, "run_times": {"this_property": ["r²SCAN single point, 2 runs (64 atoms): 12 s (3×3×3 k-mesh) and 14 s (72 k-points) on 16 vCPUs.", "r²SCAN single point with band energies, 2 runs (64 atoms, 3×3×3 k-mesh): 27 s (bands at 43 k-points) and 37 s (bands at 15 k-points) on 16 vCPUs.", "r²SCAN+SOC single point with band energies (64 atoms, 3×3×3 k-mesh, with a search for the band edges over many further k-points): 3.1 min on 16 vCPUs (Intel Xeon).", "Together these used 74 vCPU-minutes."]}}